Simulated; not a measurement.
{"property": "core-level binding energies and their shifts (XPS)", "surface": "bare Al(111)", "species": "What this step leaves on the surface.", "step": "Dissociative adsorption, on bare Al(111): Pt(MeCp)Me₃ dissociates at its bond to Me", "equation": "Pt(MeCp)Me₃ → Pt(MeCp)Me₂* + Me*", "notation": "A star marks what is bound to the surface. MeCp is methylcyclopentadienyl and Me is methyl.", "molecules": ["Pt(MeCp)Me₃, trimethyl(methylcyclopentadienyl)platinum"], "structure_from": "r²SCAN+rVV10 in our DFT code relaxed it, after a search with a learned potential. In that functional the step's energy is -1.31 eV, where a negative one is downhill. That doesn't show that the step occurs, and the product may have lower forms.", "series": ["Core levels after a step on several surfaces: Pt(MeCp)Me₃ dissociates at its bond to Me, changing the surface"], "slab": "The slab was cut from the bulk crystal, with 4 atomic layers. The lowest 2 are held at the bulk's places. Here its cell has 64 Al, Pt, 9 C and 16 H in all, on 1.10 nm², which makes 0.91 of the added species per nm².", "definition": "A binding energy is the energy that takes one electron out of that atom's core shell, with the other electrons relaxed and the nuclei held, as in the main line of an X-ray photoelectron spectrum (XPS). It counts from the Fermi level. For a shift from a gas, the clean face's work function is added. A shift is this line less the other, so that a positive one is a higher binding energy. Its initial-state part is the change in the depth of the shell's Kohn–Sham level without a hole, and its final-state part is the rest, which is negative where the hole is better screened. Satellites, multiplets and vibrations are left out.", "method": "Plane-wave PAW DFT in VASP 6.6.1, in r²SCAN, RPBE and PBEsol, all on that one structure, with a cutoff of 450 eV, real-space projectors, Gaussian smearing of 0.15 eV, a Γ-centred 3×3 mesh, and the Coulomb kernel cut off across the vacuum. The PAW files are Al_GW, Pt, C and H. Each energy is the difference of two self-consistent total energies, with and without the hole (ΔSCF). The hole is spherical and has no spin, and the rest of the core is frozen. The runs have no spin. The electron goes to the Fermi level. Our own classical correction, for a charge and its mirror image with the calculated dipole, takes out the repulsion of the hole's periodic images. Charges are Bader's, from critic2, and count the hole's own. They're only a rough guide to a shift, since a hole makes its atom's basin swell, and the border between two atoms of one element moves easily. So a species' gain of Bader electrons overstates what the hole draws from the slab, most of all where its atom is bonded to the surface. A bond here is a distance within about 0.4 Å of the sum of two covalent radii.", "scale": "The calculation gives only differences, so each functional is made to match one measured line of each element, which no shift depends on: Pt 4f7/2 at 71.07 eV from the Fermi level in platinum (as given by NIST Technical Note 1289); C 1s at 290.84 eV in CH4 gas (as given by Wang and Chong, 2025); Al 2p3/2 at 72.7 eV from the Fermi level in aluminium (as given by Preobrajenski et al., 2021).", "known_errors": "Our lab check was on faces of metals, clean and with atoms or small molecules. r²SCAN missed 19 measured shifts of the substrate's own top atoms by 0.07 eV on average, or 20% of their mean size (RPBE by 0.06 eV and PBEsol by 0.06 eV), and by 0.1 at most, and had the right sign in 15 of the 15 of 0.2 eV or more. It missed 34 binding energies by 0.20 eV on average, or 0.05% (RPBE by 0.26 eV and PBEsol by 0.27 eV), and by 0.7 at most. In a change of those from one species or surface to another it missed by 0.29 eV, or 23% of the changes' mean size. That met our own marks. It had no case like this one, with such a species on this sort of substrate, so these values' errors may be larger. A transition metal's own line in a compound is less sure: r²SCAN missed 6 measured shifts of Ti, Cr, Fe and Co between gases by 0.45 eV on average, or 18% (HSE06 by 0.30 eV). The scale of Pt is set in a metallic crystal, and carries over to other materials less well. On such scales r²SCAN's binding energies of gases were off from measurements by -0.1 to +0.1 eV for Sn, -1.2 to -0.3 eV for Ti, -1.1 to -0.3 eV for Cr, +0.3 to +0.4 eV for Fe and +0.2 to +0.9 eV for Co (at most 0.3%), and no other element was tested. A distance between such a line and another element's has that error too, and shifts between like compounds should be surer. On the molecules by which we chose the PAW files, r²SCAN's shifts differed on average from those of all-electron PySCF, whose whole core relaxes, by 0.03 eV for Pt (2%; 3 molecules; 0.05 eV in the final-state part alone), 0.05 eV for C (1%; 10 molecules; 0.03 eV in the final-state part alone) and 0.15 eV for Al (6%; 6 molecules; 0.09 eV in the final-state part alone). In tests on Al, Cu or Ru, a line moved by 0.02 eV on average and 0.07 at most with the holes twice as far apart, at the same coverage (6 holes, in PBEsol); by 0.01 eV on average and 0.02 at most with a finer k-mesh (6 holes, in PBEsol); by 0.04 eV on average and 0.14 at most with a cutoff of 600 eV and exact projectors (6 holes, in r²SCAN). At the top of a tall species the holes' distance moved one by 0.11 eV. No thicker slab of a metal was tested. No shift of a surface species from a free molecule was checked against measurements, and such a one also has the error of the face's vacuum level. The lines are for this coverage, and include the field of the species in the other cells. In three PBEsol tests outside metals, a quarter of the coverage moved a line by 0.14 to 0.37 eV, or 14 to 27% of the species' change to the vacuum level. A line also depends on its structure: bonds 0.02 Å shorter moved one molecule's Hf 4f by 0.22 eV.", "doubts_on_the_structure": ["Each line's atom is described by its bonds in the structure that was used."], "substrate": {"about": "Its own lines are of a hole in a supercell of 64 atoms of the bulk crystal, at the slab's calculated lattice. The scales' crystals have lattices of their own, so even a pure metal's line can differ a little from the one that sets its scale.", "binding_energy_eV": {"Al 2p3/2": {"r²SCAN": 72.65, "RPBE": 72.64, "PBEsol": 72.64}}, "clean_face's_work_function_eV": {"r²SCAN": 4.07, "RPBE": 3.97, "PBEsol": 4.1}, "work_function_with_the_species_in_r²SCAN_eV": 3.75}, "lines": [{"line": "Pt 4f7/2", "atom": "Pt1", "which_is": "Pt in C8H13Pt, bonded to 7 C, and to Al of the surface", "atoms_like_it_with_itself": 1, "bond_lengths_ang": {"C": "2.06 to 2.44", "surface Al": [2.44]}, "height_over_the_clean_face's_outermost_heavy_atom_ang": 3.1, "binding_energy_eV": {"r²SCAN": 72.86, "RPBE": 72.67, "PBEsol": 72.6}, "shifts": [{"from": "free Pt(MeCp)Me3's Pt bonded to 8 C", "eV": {"r²SCAN": -2.07, "RPBE": -2.09, "PBEsol": -2.01}, "initial-state_part_in_r²SCAN_eV": 0.13, "final-state_part_in_r²SCAN_eV": -2.2}], "in_r²SCAN": {"bader_charge_without_and_with_the_hole_e": [-0.17, -0.02], "species'_gain_of_bader_electrons_with_the_hole": 0.56, "correction_for_the_hole's_images_already_included_eV": -0.03}}, {"line": "C 1s", "atom": "C2", "which_is": "C in CH3, bonded to 3 H, and to Al of the surface", "atoms_like_it_with_itself": 1, "bond_lengths_ang": {"H": [1.09, 1.09, 1.09], "surface Al": [2.01]}, "height_over_the_clean_face's_outermost_heavy_atom_ang": 2.5, "binding_energy_eV": {"r²SCAN": 283.07, "RPBE": 283.14, "PBEsol": 283.22}, "shifts": [{"from": "free Pt(MeCp)Me3's C bonded to 3 H and Pt", "eV": {"r²SCAN": -2.14, "RPBE": -2.15, "PBEsol": -2.07}, "initial-state_part_in_r²SCAN_eV": -0.29, "final-state_part_in_r²SCAN_eV": -1.85}], "in_r²SCAN": {"bader_charge_without_and_with_the_hole_e": [-0.7, -1.34], "species'_gain_of_bader_electrons_with_the_hole": 0.44, "correction_for_the_hole's_images_already_included_eV": -0.02}}, {"line": "C 1s", "atom": "C3", "which_is": "C in C8H13Pt, bonded to 3 H and Pt", "atoms_like_it_with_itself": 2, "bond_lengths_ang": {"H": [1.09, 1.09, 1.09], "Pt": [2.06]}, "height_over_the_clean_face's_outermost_heavy_atom_ang": 3.3, "binding_energy_eV": {"r²SCAN": 283.83, "RPBE": 283.88, "PBEsol": 283.92}, "shifts": [{"from": "free Pt(MeCp)Me3's C bonded to 3 H and Pt", "eV": {"r²SCAN": -1.38, "RPBE": -1.41, "PBEsol": -1.36}, "initial-state_part_in_r²SCAN_eV": 0.45, "final-state_part_in_r²SCAN_eV": -1.83}], "in_r²SCAN": {"bader_charge_without_and_with_the_hole_e": [-0.08, -1.08], "species'_gain_of_bader_electrons_with_the_hole": 0.45, "correction_for_the_hole's_images_already_included_eV": -0.06}}, {"line": "C 1s", "atom": "C4", "which_is": "C in C8H13Pt, bonded to H, 2 C and Pt", "atoms_like_it_with_itself": 4, "bond_lengths_ang": {"H": [1.08], "C": [1.42, 1.43], "Pt": [2.33]}, "height_over_the_clean_face's_outermost_heavy_atom_ang": 3.4, "binding_energy_eV": {"r²SCAN": 284.45, "RPBE": 284.46, "PBEsol": 284.57}, "shifts": [{"from": "free Pt(MeCp)Me3's C bonded to H, 2 C and Pt (the mean of 2 such atoms, at 289.99 eV in r²SCAN)", "eV": {"r²SCAN": -1.47, "RPBE": -1.5, "PBEsol": -1.44}, "initial-state_part_in_r²SCAN_eV": 0.34, "final-state_part_in_r²SCAN_eV": -1.81}], "in_r²SCAN": {"bader_charge_without_and_with_the_hole_e": [-0.13, -1.24], "species'_gain_of_bader_electrons_with_the_hole": 0.47, "range_of_the_like_atoms'_initial-state_shifts_from_this_one_eV": [-0.14, 0.17], "correction_for_the_hole's_images_already_included_eV": -0.08}}, {"line": "C 1s", "atom": "C5", "which_is": "C in C8H13Pt, bonded to 3 C and Pt", "atoms_like_it_with_itself": 1, "bond_lengths_ang": {"C": [1.42, 1.43, 1.49], "Pt": [2.38]}, "height_over_the_clean_face's_outermost_heavy_atom_ang": 4.5, "doubt": "The hole draws much of an electron from the slab, although it lies over 4 Å above the surface. That state may be weak in a spectrum, whose main line would then lie higher.", "binding_energy_eV": {"r²SCAN": 284.99, "RPBE": 284.98, "PBEsol": 285.13}, "shifts": [{"from": "free Pt(MeCp)Me3's C bonded to 3 C and Pt", "eV": {"r²SCAN": -1.47, "RPBE": -1.51, "PBEsol": -1.45}, "initial-state_part_in_r²SCAN_eV": 0.22, "final-state_part_in_r²SCAN_eV": -1.69}], "in_r²SCAN": {"bader_charge_without_and_with_the_hole_e": [-0.07, -1.21], "species'_gain_of_bader_electrons_with_the_hole": 0.54, "correction_for_the_hole's_images_already_included_eV": -0.09}}, {"line": "C 1s", "atom": "C6", "which_is": "C in C8H13Pt, bonded to 3 H and C", "atoms_like_it_with_itself": 1, "bond_lengths_ang": {"H": [1.09, 1.09, 1.09], "C": [1.49]}, "height_over_the_clean_face's_outermost_heavy_atom_ang": 4.8, "doubt": "With a hole in every cell the work function is under 2 eV, so the species probably draws too many electrons. In one such test, putting the holes twice as far apart cut those by 30%, and the line by 0.11 eV. The hole draws much of an electron from the slab, although it lies over 4 Å above the surface. That state may be weak in a spectrum, whose main line would then lie higher.", "binding_energy_eV": {"r²SCAN": 285.6, "RPBE": 285.64, "PBEsol": 285.6}, "shifts": [{"from": "free Pt(MeCp)Me3's C bonded to 3 H and C", "eV": {"r²SCAN": -1.14, "RPBE": -1.13, "PBEsol": -1.1}, "initial-state_part_in_r²SCAN_eV": 0.21, "final-state_part_in_r²SCAN_eV": -1.35}], "in_r²SCAN": {"bader_charge_without_and_with_the_hole_e": [0.03, -1.12], "species'_gain_of_bader_electrons_with_the_hole": 0.46, "correction_for_the_hole's_images_already_included_eV": -0.2}}, {"line": "Al 2p3/2", "atom": "Al7", "which_is": "surface Al bonded to 6 Al, and to C of the species", "atoms_like_it_with_itself": 1, "bond_lengths_ang": {"Al": [2.87, 2.88, 2.88, 2.88, 2.9, 2.9], "species C": [2.01]}, "height_over_the_clean_face's_outermost_heavy_atom_ang": 0.5, "binding_energy_eV": {"r²SCAN": 72.54, "RPBE": 72.59, "PBEsol": 72.6}, "shifts": [{"from": "the substrate's own line", "eV": {"r²SCAN": -0.11, "RPBE": -0.06, "PBEsol": -0.04}, "initial-state_part_in_r²SCAN_eV": -0.19, "final-state_part_in_r²SCAN_eV": 0.08}], "in_r²SCAN": {"bader_charge_without_and_with_the_hole_e": [1.0, -0.26], "correction_for_the_hole's_images_already_included_eV": 0.0}}, {"line": "Al 2p3/2", "atom": "Al8", "which_is": "surface Al bonded to 6 Al, and to Pt of the species", "atoms_like_it_with_itself": 1, "bond_lengths_ang": {"Al": [2.89, 2.9, 2.9, 2.91, 2.92, 2.92], "species Pt": [2.44]}, "height_over_the_clean_face's_outermost_heavy_atom_ang": 0.7, "binding_energy_eV": {"r²SCAN": 72.67, "RPBE": 72.74, "PBEsol": 72.76}, "shifts": [{"from": "the substrate's own line", "eV": {"r²SCAN": 0.02, "RPBE": 0.09, "PBEsol": 0.11}, "initial-state_part_in_r²SCAN_eV": 0.02, "final-state_part_in_r²SCAN_eV": 0.0}], "in_r²SCAN": {"bader_charge_without_and_with_the_hole_e": [0.85, -0.36], "correction_for_the_hole's_images_already_included_eV": 0.0}}], "agreement_of_the_functionals": {"shifts_whose_sign_they_agree_on": 6, "shifts_whose_sign_they_disagree_on": 0, "other_shifts_within_0.1_eV_of_zero_in_one_or_more": 2, "their_mean_span": "0.07 eV, or 6% of the shifts' mean size"}, "clean_face's_top_atoms'_binding_energies_in_r²SCAN_eV": ["Al bonded to 9 Al, 0.0 Å deep: 72.58", "Al bonded to 12 Al, 2.3 Å deep: 72.63"], "structure": {"about": "In Å, with z along the outward normal. The atoms with lines are numbered, and the rest of the species and the slab's nearest atoms follow.", "cell_ang": [[11.281, 0.0, 0.0], [-5.641, 9.77, 0.0], [0.0, 0.0, 24.0]], "atoms": ["Pt1 0.00 0.00 0.00", "C2 -5.85 0.19 -0.64", "C3 0.20 2.05 0.12", "C4 0.78 -2.18 0.26", "C5 -0.06 -1.94 1.38", "C6 -1.33 -2.66 1.69", "Al7 -5.81 0.16 -2.65", "Al8 -0.15 0.16 -2.43", "C 0.56 -0.94 2.18", "C 1.91 -1.31 0.35", "C 1.76 -0.54 1.53", "H 0.17 -0.52 3.10", "H -1.77 -3.08 0.78", "H -2.07 -2.00 2.15", "H -1.15 -3.48 2.38", "H 0.61 -2.94 -0.48", "H 2.76 -1.28 -0.32", "H 2.44 0.23 1.87", "C -2.03 0.35 0.11", "H -2.58 -0.52 -0.24", "H -2.36 1.23 -0.46", "H -2.26 0.53 1.16", "H -5.82 -0.83 -0.23", "H -5.00 0.74 -0.24", "H -6.77 0.67 -0.28", "H 0.13 2.31 1.18", "H 1.17 2.37 -0.26", "H -0.58 2.60 -0.42", "Al -4.39 -2.28 -3.18", "Al -7.21 2.62 -3.19", "Al -4.40 2.62 -3.20", "Al -7.22 -2.28 -3.20", "Al 2.63 0.17 -3.20", "Al -1.57 -2.26 -3.18", "Al -2.97 0.16 -3.22", "Al 1.23 -2.26 -3.24", "Al 1.23 2.60 -3.20", "Al -1.56 2.59 -3.21", "Al -5.81 -1.42 -5.44", "Al -7.19 0.97 -5.44", "Al -4.43 0.97 -5.45", "Al -5.81 5.06 -3.18", "Al 1.21 0.97 -5.46", "Al -0.17 -1.42 -5.47", "Al -1.55 0.97 -5.47"]}, "run_times": ["the ground state of a slab in VASP, in PBEsol and then RPBE and then r²SCAN (90 atoms): 786 s on 16 vCPUs (AMD EPYC).", "a core hole of a slab in VASP, in PBEsol and then RPBE and then r²SCAN, 8 runs (90 atoms): 593 to 1,305 s each on 16 vCPUs (AMD EPYC, Intel Xeon)."]}